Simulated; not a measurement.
{"formula": "Cs4Rb3KH8", "space_group": "R-3m", "property": "refractive index and optical absorption", "method": {"name": "r²SCAN+rVV10 by independent particles, moved to HSE06's gap, without excitons, local fields, phonons or spin–orbit coupling", "program": "dft", "known_error": "In our tests on 54 crystals with direct gaps over 1.2 eV, it missed the refractive index measured below the gap by 3% on average, while Abbe numbers were about a quarter too high, and absorption near the edge was often only half the measured."}, "notes": ["The onsets share the error of HSE06's gap. In our tests on 150 semiconductors to which it gave 1 to 4 eV, HSE06 missed the measured gap by 0.3 eV on average, and was up to about 1 eV too narrow in ionic ones.", "The remaining notes are on the crystal's structure and ground state.", "The gap in r²SCAN+rVV10 is typically 20 to 30% too narrow, by our tests."], "structure": {"cell": {"a": 8.551, "c": 21.273}, "sites": [["Cs", "3a", 0, 0, 0], ["Cs", "9e", 0.5, 0, 0], ["Rb", "9d", 0.5, 0, 0.5], ["K", "3b", 0, 0, 0.5], ["H", "6c", 0, 0, 0.2446], ["H", "18h", 0.1638, 0.8362, 0.5767]], "relaxed_in": "r²SCAN+rVV10", "starting_structure": "a calculated one from the Alexandria database"}, "values": {"refractive_index_at_long_wavelengths": 1.67, "electronic_permittivity": 2.78, "refractive_index_at_589_nm": 1.72, "birefringence_at_long_wavelengths": 0.002, "birefringence_at_589_nm": 0.002, "abbe_number": 15, "onset_of_direct_absorption_at_1_per_μm_eV": 3.45, "onset_above_band_gap_eV": 0.12, "onset_of_direct_absorption_at_10_per_μm_eV": 3.97, "direct_absorption_at_589_nm_per_μm": 0, "efficiency_of_an_ideal_solar_cell_0.5_μm_thick_by_direct_absorption_percent": 1.5}, "ground_state": {"method": "r²SCAN+rVV10", "program": "dft", "energy_above_hull_meV_per_atom": 12, "magnetic_order": "none"}, "notes_on_the_results": {"notes": ["Every transition is moved up by 0.67 eV, which makes the least direct gap 3.33 eV, as in HSE06. That is also its band gap. The calculated cell is nearly 4 copies of a smaller one, whose bands it folds together, so the least direct gap here may be an indirect gap of that smaller cell.", "The transition across r²SCAN+rVV10's least direct gap, at Γ in this cell's folded zone, is weak: its Kane energy 2|p|²/m is 0.01 eV, as a mean over polarisations (0.00 across c and 0.04 along c). The first transition at that point whose mean Kane energy is 1 eV or more lies 0.10 eV higher.", "The polarisations' onsets lie close together: their spread, from where one reaches 1 per μm to where all do, is 0.02 eV.", "Up to 10 eV, the mean ε₂, smoothed by 0.1 eV, has peaks of 2.8 at 6.6 eV and 3.5 at 7.7 eV."]}, "run_times": {"this_property": ["HSE06 single point with band energies (16 atoms, 3×3×3 k-mesh, bands at 3 k-points): 9 s on 16 vCPUs (AMD EPYC).", "r²SCAN+rVV10 single point with independent-particle optics (16 atoms, 50 k-points, 120 bands, k·p interpolation between the k-points): 84 s on 4 vCPUs (Intel Xeon).", "r²SCAN+rVV10 single point with independent-particle optics (16 atoms, 50 k-points, 1 k-point for the optics, 35 empty bands): 48 s on 4 vCPUs (Intel Xeon).", "Together these used 11 vCPU-minutes."]}}